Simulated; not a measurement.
{"formula": "Sr3Cu4Au2", "space_group": "C2/m", "property": "relaxed structure and formation energy", "method": {"name": "r²SCAN", "program": "dft", "known_error": "On alloys and other crystals with few anions or none in our tests, it missed measured formation enthalpies by 0.05 eV per atom and volumes by 1.5% on average. Its competing phases and elements may have used any of our builds. Put on one zero, their energies agreed within 0.13 meV per atom in nine of ten, but about one magnetic run in fifty ended in another state."}, "notes": ["A learned potential took the relaxation's first steps, and DFT finished it. No distortion of lower symmetry was looked for, except any that an order of spins or orbitals brings, so the crystal may be unstable against one.", "The values with spin–orbit coupling rest on a further run, with no atom moved. All the others leave it out.", "The hull is built from a list of measured and predicted phases of these elements, in the same method. Most of those were relaxed by a learned potential and then loosely by DFT, which in a few left the potential's cell as it was.", "In our tests the cohesive energies of 22 transition metals missed by 0.4 eV per atom on average, and a compound carries its elements' errors in proportion.", "The states at the Fermi level are averaged over about 0.1 eV.", "A label such as Sr1 counts that element's sites, in the structure's order.", "The formation energy is relative to fcc Sr (ferromagnetic in r²SCAN, unlike the real metal; the moments lower that metal by about 8 meV per Sr atom), fcc Cu and fcc Au.", "Our list of phases has no other structure of this formula, so none was compared."], "values": {"formation_energy_eV_per_atom": -0.334, "energy_above_hull_meV_per_atom": 61, "cohesive_energy_eV_per_atom": 3.42, "band_gap_eV": 0.0, "states_at_fermi_level_per_eV_per_atom": 0.35, "unenhanced_sommerfeld_coefficient_mJ_per_K2_per_mol_of_atoms": 0.83, "density_g_per_cm3": 7.25, "volume_Å3_per_atom": 23.19, "magnetic_order": "none", "formation_energy_with_spin_orbit_eV_per_atom": -0.338, "band_gap_with_spin_orbit_eV": 0.0, "states_at_fermi_level_with_spin_orbit_per_eV_per_atom": 0.36, "dimensions_of_bonding": 3, "is_polar": false, "nearest_neighbours_Å": {"Cu–Cu": 2.4, "Cu–Au": 2.58, "Sr–Cu": 3.22}, "neighbours": {"Sr1": "8 Cu (2 at 3.22, 4 at 3.32 and 2 at 3.34 Å) and 4 Au at 3.27 Å", "Sr2": "8 Cu at 3.22 to 3.35 Å and 4 Au (2 at 3.27 and 2 at 3.31 Å)", "Cu1": "1 Cu at 2.40 Å, 2 Au at 2.58 Å and 6 Sr at 3.25 to 3.35 Å", "Cu2": "2 Cu at 2.45 Å, 1 Au at 2.59 Å and 6 Sr (2 at 3.22, 2 at 3.30 and 2 at 3.32 Å)", "Au": "3 Cu (2 at 2.58 and 1 at 2.59 Å) and 6 Sr (4 at 3.27 and 2 at 3.31 Å)"}, "lowest_mixture_of_other_formulas": [{"formula": "SrAu", "space_group": "P2_1/m", "share_of_atoms": 0.444, "formation_energy_eV_per_atom": -0.822, "structure_is_from": "the Materials Project"}, {"formula": "SrCu3", "space_group": "R-3m", "share_of_atoms": 0.4, "formation_energy_eV_per_atom": -0.062, "structure_is_from": "OQMD"}, {"formula": "SrCu13", "space_group": "Fm-3c", "share_of_atoms": 0.156, "formation_energy_eV_per_atom": -0.031, "structure_is_by_analogy": true}], "energy_above_that_mixture_meV_per_atom": 61}, "structure": {"cell": {"a": 11.318, "b": 4.369, "c": 8.685, "beta": 103.59}, "sites": [["Sr", "2a", 0, 0, 0], ["Sr", "4i", 0.3337, 0, 0.3329], ["Cu", "4i", 0.0522, 0, 0.3947], ["Cu", "4i", 0.2736, 0, 0.9511], ["Au", "4i", 0.3873, 0, 0.7242]], "relaxed_in": "r²SCAN", "before_relaxation": {"source": "a calculated one from the Alexandria database", "space_group": "C2/m", "cell": {"a": 11.375, "b": 4.432, "c": 8.79, "beta": 104.51}, "sites": [["Sr", "2a", 0, 0, 0], ["Sr", "4i", 0.3338, 0, 0.3329], ["Cu", "4i", 0.0516, 0, 0.3943], ["Cu", "4i", 0.2734, 0, 0.9507], ["Au", "4i", 0.3872, 0, 0.7244]]}}, "notes_on_the_results": {"notes": ["No lower state came from starting with parallel spins."]}, "run_times": {"relaxation_and_ground_state": ["The learned potential PET-MAD, first guess at the structure, which DFT may not use (9 atoms): 17 s on 4 vCPUs (Intel Xeon).", "r²SCAN single point, 2 runs (9 atoms): 14 s (48 k-points, spin-polarised) and 17 s (180 k-points, light settings) on 4 vCPUs (AMD EPYC).", "r²SCAN single point, 3 runs (9 atoms): from 8 s (480 k-points) to 10 s (180 k-points, spin-polarised, light settings) on 16 vCPUs (AMD EPYC), summing to 27 s.", "r²SCAN relaxation, 2 runs (9 atoms, 4 steps): 13 s (200 k-points) and 24 s (480 k-points) on 16 vCPUs (AMD EPYC).", "r²SCAN single point with band energies (9 atoms, 240 k-points, bands at 347 k-points): 20 s on 16 vCPUs (AMD EPYC).", "r²SCAN single point with density of states (9 atoms, 108 k-points, 864-point k-mesh for the density of states): 16 s on 16 vCPUs (AMD EPYC).", "r²SCAN+SOC single point with density of states (9 atoms, 108 k-points, 864-point k-mesh for the density of states): 49 s on 16 vCPUs (AMD EPYC).", "Together these used 43 vCPU-minutes."]}}